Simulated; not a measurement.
{"formula": "CaZrAu2Ga2", "space_group": "P-6m2", "property": "optical response and colour of a metal", "method": {"name": "r²SCAN", "program": "dft", "known_error": "In our tests on 21 metals, its reflectance near 633 nm missed the measured one by 4 percentage points in the median, but by 19 to 28 in copper, TiN and AuAl₂, and in an earlier test by 38 in VN."}, "notes": ["The spectrum is that of independent particles, without local fields or spin–orbit coupling. The free electrons' damping isn't calculated, but taken as 0.1 eV. The transitions between bands are smeared by 0.1 eV, and their lifetimes, which would smooth peaks and dips, are left out.", "A reflectance is a flat surface's at normal incidence, and the colour is that of its mirror reflection in daylight. They and ε are means over polarisations. The film is free-standing and has that mean ε, and the sunlight is AM1.5G. The sphere is far smaller than the wavelength, and a value for a range is a mean over photon energy.", "r²SCAN puts the filled d bands of Au too high, so any transitions from them begin too low, in a true metal by some tenths of an eV.", "The lowest plasmon is taken as the first energy at which ε₁ rises through zero with an ε₂ under 2, or under 5 if that zero is sharp. The strongest peak of energy loss can lie far higher. Over 8 eV ε₁ often grazes zero, so the plasmon can be many eV wide, and another zero could have counted. Its energy hasn't been tested against measurement."], "structure": {"cell": {"a": 4.448, "c": 7.091}, "sites": [["Ca", "1a", 0, 0, 0], ["Zr", "1b", 0, 0, 0.5], ["Au", "2h", "1/3", "2/3", 0.2788], ["Ga", "2i", "2/3", "1/3", 0.3026]], "relaxed_in": "r²SCAN", "starting_structure": "a calculated one, made by putting other elements into a structure from the Materials Project or the Crystallography Open Database and relaxing it with the learned potential PET-OMat"}, "values": {"unscreened_plasma_energy_of_free_electrons_eV": 3.69, "least_unscreened_plasma_energy_over_polarisations_eV": 3.19, "polarisation_of_plasmon_and_onset": "across c", "lowest_plasmon_eV": 13.01, "interband_onset_eV": null, "reflectance_percent": {"450 nm": 50, "550 nm": 48, "633 nm": 48, "650 nm": 48}, "permittivity_at_633_nm": {"ε1": 6.9, "ε2": 19}, "interband_ε2": {"0.5 eV": 16, "0.75 eV": 5.5, "1 eV": 15, "1.25 eV": 21, "1.5 eV": 21, "2 eV": 19, "3 eV": 17, "5 eV": 7.4}, "colour_CIELAB": {"L*": 75, "a*": 0, "b*": -2, "C*": 2}, "sunlight_absorbed_by_an_opaque_piece_percent": 50, "daylight_through_a_10_nm_film_percent": 23, "width_of_hyperbolic_range_eV": 0.0, "absorption_of_a_small_sphere_in_water_um2_per_um3": {"400 to 700 nm": 12, "700 to 1350 nm": 4.3}, "mean_interband_ε2_from_800_to_2500_nm": 15}, "ground_state": {"method": "r²SCAN", "program": "dft", "energy_above_hull_meV_per_atom": 0, "magnetic_order": "none"}, "notes_on_the_results": {"notes": ["The free electrons' plasma energy is 3.69 eV (3.9 across c and 3.2 along c). The plasmon is given for light polarised across c, where the crystal conducts best. That polarisation's ε₁ first rises through zero at 0.78 eV, but with an ε₂ of 10 that is too damped to count as a plasmon. The lowest zero that is sharp, or has little loss, is the plasmon at 13.01 eV. By axis, the lowest plasmons are: none under 8 eV (a zero at 0.78 eV is too damped) across c and 0.68 eV along c.", "Up to 8 eV, the mean ε₂ of the transitions between bands has local peaks of 17 at 0.5 eV, 21 at 1.6 eV and 8.9 at 5.9 eV. For light polarised across c, the ε₂ of the transitions between bands is already over 1 at 0.3 eV, the lowest energy that is looked at, so no onset is given. A clear window, in which it stays under 1 just above the plasmon, is looked for only where the plasmon lies under 5 eV.", "Between 0.5 and 5 eV, a small sphere of it in water absorbs with its most prominent peak at 3.96 eV, where its cross-section for each volume is 63 μm² per μm³ and ε is −2.9 + 6.0i for the polarisation that absorbs most. The sphere's plasmon needs ε₁ near −3.5 and a small ε₂.", "From 3.61 eV to 4.32 eV, ε₁ is negative for one polarisation and positive for another, and that is the widest of several such stretches. But to count as hyperbolic it has to be larger in size than ε₂ in both, and no such range is 0.05 eV wide. Within that stretch it comes nearest at 4.11 eV, where ε is −1.2 + 6.2i across c and 1.1 + 5.9i along c."]}, "run_times": {"this_property": ["r²SCAN single point with independent-particle optics (6 atoms, 600 k-points, 90 bands, k·p interpolation between the k-points): 55 s on 4 vCPUs (AMD EPYC)."]}}